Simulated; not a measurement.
{"formula": "CsUH2Br8", "space_group": "P-1", "property": "electric field gradients and quadrupole couplings", "method": {"name": "r²SCAN+rVV10", "program": "dft", "known_error": "In our tests on 74 crystals, none a known magnet or with a U, 83 quadrupole couplings lay typically 10% from the measured ones, but small ones can be far off, and in four salts with nearly degenerate d orbitals Fe's Mössbauer splittings were mostly 1.6 to 3 times too large."}, "notes": ["The gradients are for atoms at rest. Vzz is the tensor's principal value of largest size. A coupling is the size of eQVzz/h, for the isotope's tabulated quadrupole moment Q (Stone, IAEA, INDC(NDS)-0833, 2021). A site's number counts its element's sites in the structure's order.", "Spin–orbit coupling is left out, which can move the gradients at and beside U. In our tests it moved some heavy elements' by next to nothing, and Bi's in Bi₂Se₃ by over half.", "The gradients are those of the magnetic state, whose order, uneven filling of the orbitals or slight distortion can give a site a gradient or an asymmetry that the structure's symmetry forbids. Where it makes a site's atoms differ, the largest is given. An NQR line leaves out the hyperfine field of that order, which would split it.", "Our tests had no ²H.", "The remaining notes are on the crystal's structure and ground state.", "A partly filled 5f shell has several states in r²SCAN, and a calculation can end in one that is up to 0.1 eV per atom above the lowest, with another gap and another ranking of the magnetic orders.", "The ground state's moments on uranium are the spins alone, without the orbital moments that spin–orbit coupling brings. The real moments on uranium, and their order, may be quite different, or they may vanish.", "r²SCAN puts the filled 5f levels of uranium too high and the empty ones too low, so the real gap may be much wider than r²SCAN's, as it was by 1.5 to 2 eV in our tests of three dioxides.", "With spin–orbit coupling a gap in r²SCAN+rVV10 is usually too narrow, so it needn't be nearer the real one than the gap without.", "r²SCAN+rVV10 can choose the wrong magnetic order, or give one to a crystal that really has none."], "caution": "Some of these results are doubtful; see the notes after them.", "values": {"sites": {"Cs": {"Vzz_1e21_V_per_m2": 1.48, "asymmetry": 0.89, "isotope": "133Cs", "quadrupole_coupling_size_MHz": 0.123, "highest_NQR_line_MHz": 0.024}, "U": {"Vzz_1e21_V_per_m2": null}, "H": {"Vzz_1e21_V_per_m2": 1.79, "asymmetry": 0.01, "isotope": "2H", "quadrupole_coupling_size_MHz": 0.123, "highest_NQR_line_MHz": 0.093}, "Br1": {"Vzz_1e21_V_per_m2": 10.8, "asymmetry": 0.23, "Vzz_axis": "towards a neighbouring U", "isotope": "79Br", "quadrupole_coupling_size_MHz": 80.5, "highest_NQR_line_MHz": 40.6}, "Br2": {"Vzz_1e21_V_per_m2": 9.84, "asymmetry": 0.95, "Vzz_axis": "towards a neighbouring U", "isotope": "79Br", "quadrupole_coupling_size_MHz": 73.4, "highest_NQR_line_MHz": 41.9}, "Br3": {"Vzz_1e21_V_per_m2": 11.0, "asymmetry": 0.34, "Vzz_axis": "towards a neighbouring U", "isotope": "79Br", "quadrupole_coupling_size_MHz": 82.3, "highest_NQR_line_MHz": 41.9}, "Br4": {"Vzz_1e21_V_per_m2": 63.5, "asymmetry": 0.09, "Vzz_axis": "towards a neighbouring H", "isotope": "79Br", "quadrupole_coupling_size_MHz": 474, "highest_NQR_line_MHz": 237}}}, "structure": {"cell": {"a": 6.812, "b": 6.703, "c": 9.444, "alpha": 91.45, "beta": 61.34, "gamma": 81.4}, "sites": [["Cs", "1a", 0, 0, 0], ["U", "1b", 0, 0, 0.5], ["H", "2i", 0.448, 0.3938, 0.7259], ["Br", "2i", 0.0005, 0.3204, 0.6739], ["Br", "2i", 0.3205, 0.7773, 0.5518], ["Br", "2i", 0.3249, 0.1105, 0.2267], ["Br", "2i", 0.3226, 0.4508, 0.8987]], "relaxed_in": "r²SCAN+rVV10", "starting_structure": "a calculated one from the Alexandria database"}, "ground_state": {"method": "r²SCAN+rVV10", "program": "dft", "energy_above_hull_meV_per_atom": 0, "magnetic_order": "antiferromagnetic", "kind_of_order_is_decided_in_this_method": false}, "notes_on_the_results": {"notes": ["In 10²¹ V/m², Vzz comes out as −3.66 (asymmetry 0.98) at U. That isn't given as a value, since the f shell may be partly filled, and this calculation can't be relied on for which of its orbitals are filled.", "By Löwdin's projections, Br1's p orbital along the axis of Vzz holds 1.65 electrons, and the two across it 1.78 each on average; Br3's p orbital along the axis of Vzz holds 1.64 electrons, and the two across it 1.78 each on average; Br4's p orbital along the axis of Vzz holds 1.31 electrons, and the two across it 1.94 each on average. These counts move charge from anions to cations, so they compare only between sites with like neighbours, and to about 0.03 electron. In our tests such counts followed large changes of a gradient, but not always those of about 10%.", "Where the asymmetry is near 1, Vzz's sign and axis say little.", "The remaining notes are on the crystal's structure and ground state.", "The crystal's relaxation moved far from the starting structure.", "The crystal's strongest bonds, judged by their lengths, formed chains before its relaxation, and now form a three-dimensional network.", "The magnetic order is undecided, since the lowest states are too close to rank with confidence."]}, "run_times": {"this_property": ["r²SCAN+rVV10 single point with electric field gradients (24 atoms, 60 k-points, spin-polarised): 1.8 min on 16 vCPUs (Intel Xeon).", "r²SCAN+rVV10 single point (24 atoms, 60 k-points, spin-polarised): 2.0 min on 16 vCPUs (Intel Xeon).", "Together these used 61 vCPU-minutes."]}}